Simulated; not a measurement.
{"formula": "SrPt4Si4", "space_group": "I4/m", "property": "plasma frequency and Fermi velocity", "method": {"name": "r²SCAN", "program": "The DFT code and BoltzTraP2 26.3.1", "known_error": "In our tests on 28 metals, its plasma frequencies missed the measured ones by 13% in the median and were mostly too high, most of all in the magnets Fe and FeSn, at 1.7 and 2.6 times the measured."}, "notes": ["BoltzTraP2 interpolated the bands from 4122 irreducible k-points. The sums over the Fermi surface are at 300 K, without spin–orbit coupling. The plasma frequency is Drude's, unscreened. All electrons are taken to have one mean free path λ, which isn't calculated. Correlations that make electrons heavier are left out."], "structure": {"cell": {"a": 8.377, "c": 4.63}, "sites": [["Sr", "2a", 0, 0, 0], ["Pt", "8h", 0.1848, 0.3345, 0], ["Si", "8h", 0.1154, 0.6148, 0]], "relaxed_in": "r²SCAN", "starting_structure": "a calculated one from the Alexandria database"}, "values": {"plasma_frequency_eV": 2.78, "rms_fermi_velocity_1e5_m_per_s": 5.24, "resistivity_times_mean_free_path_1e-16_ohm_m2": 37.0, "lowest_plasma_frequency_eV": 2.78, "highest_plasma_frequency_eV": 2.79, "resistivity_times_mean_free_path_along_best_axis_1e-16_ohm_m2": 36.3, "resistivity_times_mean_free_path_along_worst_axis_1e-16_ohm_m2": 37.3}, "ground_state": {"method": "r²SCAN", "program": "dft", "energy_above_hull_meV_per_atom": 0, "magnetic_order": "none"}, "notes_on_the_results": {"notes": ["The plasma frequency is 2.78 eV in the ab plane and 2.79 along c, with a root mean square of 2.78. On their own k-mesh, these sums have 0.20 states per eV and atom at the Fermi level.", "The resistivity times λ is 37.3 × 10⁻¹⁶ Ω m² in the ab plane and 36.3 along c, with a harmonic mean of 37.0."]}, "run_times": {"this_property": ["r²SCAN single point with band energies (9 atoms, 320 k-points, bands at 75 k-points): 13 s on 4 vCPUs (AMD EPYC).", "r²SCAN single point with band energies, 10 runs (9 atoms, 320 k-points): from 9 s (bands at 181 k-points) to 24 s (bands at 1,374 k-points) on 16 vCPUs (AMD EPYC), summing to 2.7 min.", "BoltzTraP2, band interpolation and Boltzmann transport, 4 runs (9 atoms, 3 bands): from 4 s (75 irreducible k-points) to 10 s (1,352 irreducible k-points) on 4 vCPUs (AMD EPYC), summing to 23 s.", "BoltzTraP2, band interpolation and Boltzmann transport (9 atoms, 3 bands, 4,122 irreducible k-points): 50 s on 32 vCPUs (Intel Xeon).", "Together these used 72 vCPU-minutes."]}}